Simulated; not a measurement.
{"formula": "V11CrB8", "space_group": "P2/m", "property": "orbital make-up of the electronic states", "method": {"name": "r²SCAN, with Löwdin's projections of the states", "program": "our DFT code", "known_error": "In our tests on 61 crystals, our DFT code and VASP agreed within 0.05 eV on a centre and 1 point on a share nine times in ten, but another choice of orbitals often changes a share by 10 to 60% of itself, and typically moves a centre by 0.1 eV, or by 0.3 for an early metal's d and 0.7 for a metal's p."}, "notes": ["Our DFT code projects the states on free atoms' orbitals, made orthogonal by Löwdin's method, and our own script averages over energy, so counts and shares are approximate.", "A shell's centre is the mean energy of the middle 80% of its filled states, over all its element's atoms, and its marks are the means around their 10% and 90% points. Its count includes its share of the bonds, so a formally empty shell has one too.", "Energies are from the Fermi level, and states are counted down to −17 eV. A shell may have gaps between its marks, so its centre is a mean and needn't be a level. Weight in a distant band can pull a mark far out, and the centre too.", "Densities of states are of both spins, and are converged to about 5%, except beside narrow peaks and in dips. Those at the Fermi level are averaged over about 0.1 eV, so beside a steep edge they take in its tail.", "The rest of the states lies in shells that aren't named, such as most elements' outer s, or in no orbital, as between the atoms. Most metals' empty p shells aren't projected on, so their neighbours' counts and shares take in part of that weight.", "The remaining notes are on the crystal's structure and ground state.", "r²SCAN puts the magnetic metals Cr, Fe and Co too low in energy beside many of their compounds, so one that has been made can seem unstable, most of all where that element is among its competing phases."], "structure": {"cell": {"a": 5.681, "b": 2.999, "c": 11.361, "beta": 89.99}, "sites": [["V", "1a", 0, 0, 0], ["V", "2m", 0.5, 0, 0.2506], ["V", "2n", 0.1765, 0.5, 0.3413], ["V", "2n", 0.1788, 0.5, 0.8382], ["V", "2n", 0.3196, 0.5, 0.588], ["V", "2n", 0.3213, 0.5, 0.0895], ["Cr", "1c", 0, 0, 0.5], ["B", "2m", 0.1111, 0, 0.1954], ["B", "2m", 0.1109, 0, 0.6928], ["B", "2m", 0.3878, 0, 0.4446], ["B", "2m", 0.389, 0, 0.9443]], "relaxed_in": "r²SCAN", "starting_structure": "a guess, made by putting other elements into another crystal's structure, and relaxing or resizing it with learned potentials"}, "values": {"filled_shells": {"V 3d": {"electrons_per_atom": 3.9, "centre_eV": -2.15, "lower_mark_eV": -5.2, "upper_mark_eV": -0.6}, "Cr 3d": {"electrons_per_atom": 5.1, "centre_eV": -2.1, "lower_mark_eV": -4.7, "upper_mark_eV": -0.7}, "B 2p": {"electrons_per_atom": 2.7, "centre_eV": -3.74, "lower_mark_eV": -7.2, "upper_mark_eV": -1.7}}, "states_at_the_fermi_level_per_eV_per_atom": 0.24, "mean_states_per_eV_per_atom_in_ranges_from_the_fermi_level": {"−1.5 to 0 eV": 0.65, "−0.3 to 0 eV": 0.3, "0 to 0.3 eV": 0.27, "0 to 1.5 eV": 0.5}, "shares_at_the_fermi_level_percent": {"V 3d": 78, "Cr 3d": 8, "B 2p": 7, "the rest": 7}, "states_at_the_fermi_level_per_eV_per_atom_of_its_element": {"V 3d": 0.35, "Cr 3d": 0.37, "B 2p": 0.044}}, "ground_state": {"method": "r²SCAN", "program": "our DFT code", "energy_above_hull_meV_per_atom": 3, "magnetic_order": "none"}, "notes_on_the_results": {"notes": ["Within 1.5 eV of the Fermi level the density of states, per eV and atom and averaged over about 0.1 eV, is highest (1.01) at −1.45 eV. Within 1.5 eV of the Fermi level it is lowest (0.24) at +0.05 eV."]}, "run_times": {"this_property": ["Our DFT code, r²SCAN single point with density of states (20 atoms, 216 k-points, 1,584-point k-mesh for the density of states): 61 s on 16 vCPUs (AMD EPYC)."]}}